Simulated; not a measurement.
{"formula": "Cu2In2SeS3", "space_group": "C2", "property": "point defect", "of": {"defect": "Mg on In's site"}, "method": {"name": "r²SCAN supercell at one k-point, searched from several starting structures in PBEsol, corrected for its size, and set against HSE06's band edges", "program": "VASP 6.6.1, with our DFT code for the band edges and the permittivity, and pydefect 0.10.1 for the correction", "known_error": "Twenty-four acceptors' levels were 0.26 eV from measured ones on average, and mostly too deep; formation energies were 0.5 eV off for Schottky and Frenkel pairs, nearly all in halides, and a like calculation of neutral oxygen vacancies was 0.8 eV off."}, "notes": ["Only the nearest neighbours are listed, so longer bonds may be left out.", "The remaining notes are on the crystal's structure and ground state.", "r²SCAN puts Cu's and Ag's filled d levels too high, so such a compound's gap is typically 0.6 to 1.1 eV too narrow, and can close."], "caution": "Some of these results are doubtful; see the notes after them.", "values": {"host_band_gap_eV": 1.09, "stable_charges": [0, -1], "transition_levels": [{"charges": "0/-1", "above_valence_band_eV": 0.05, "below_conduction_band_eV": 1.04, "kind": "shallow acceptor"}], "formation_energy_with_fermi_level_at_valence_band_top_eV": {"0": 0.87, "-1": 0.92}, "formation_energy_with_fermi_level_in_mid_gap_eV": 0.37, "growth_for_these_energies": {"favours_the_defect": "most", "chemical_potentials_from_elements_at_0_K_eV": {"Mg": -2.75, "In": -1.31}, "in_equilibrium_with": ["solid CuInSe₂ from the Materials Project", "solid MgS from the Materials Project", "solid Cu₂InS₃ from Alexandria"]}}, "structure": {"cell": {"a": 12.565, "b": 5.593, "c": 5.586, "beta": 116.28}, "sites": [["Cu", "4c", 0.1324, 0, 0.3984], ["In", "4c", 0.1263, 0.4805, 0.8717], ["Se", "2a", 0, 0.7727, 0], ["S", "2b", 0, 0.2086, 0.5], ["S", "4c", 0.25, 0.7368, 0.7243]], "relaxed_in": "r²SCAN", "starting_structure": "a calculated one from the Open Quantum Materials Database"}, "ground_state": {"method": "r²SCAN", "program": "our DFT code", "energy_above_hull_meV_per_atom": 3, "magnetic_order": "none"}, "notes_on_the_results": {"notes": ["Charges from +1 to −1 were calculated, in a supercell of 48 atoms whose images lie 10.5 Å apart. There, at one mean-value k-point, away from Γ, VASP relaxed six defect structures with PBEsol, and then, with r²SCAN, the best at each charge that the defect held. A relaxation stops, often at its first step in the second functional, once it is predicted to gain under 4 meV more in the first or 8 meV in the second, and that gain is counted. One that runs out of steps may have up to 50 meV left. The size correction (after Kumagai and Oba) uses a static permittivity of 11.1 to 11.9 by axis, from our DFT code's perturbation theory with r²SCAN. That functional gives this crystal a direct gap of only 0.29 eV, so the permittivity is a rough one, from a coarse k-mesh that avoids the points of high symmetry.", "Aligned by the mean electrostatic potential, HSE06's valence-band top lies 0.66 eV below r²SCAN's, and its conduction-band bottom 0.12 eV above r²SCAN's, whose gap is 0.30 eV with the supercell's settings. Unless it is said below, a deep level stays put while those edges move, so its depth changes by that edge's shift.", "The level (0/−1) is shallow: no deeper state of its hole was found by a search that began in PBEsol, and a hydrogen-like model with a calculated band mass of 0.47 free-electron masses binds it by roughly 0.047 eV.", "At a charge of −1, it has 3 S at 2.43 Å and 1 Se at 2.54 Å, where In had 3 S at 2.50 Å and 1 Se at 2.59 Å.", "These energies put the crystal 3 meV per atom above its competing phases of other formulas, which is within the functional's error, so it is taken as level with them, which narrows the chemical potentials' range or fixes them.", "With the Fermi level less than 0.17 eV below the conduction-band bottom its energy is below zero, so it would form until it had pushed the Fermi level back."]}, "run_times": {"this_property": ["Our DFT code, r²SCAN single point (8 atoms, 48 k-points): 8 s on 4 vCPUs (AMD EPYC).", "Our DFT code, HSE06 single point (8 atoms, 100 k-points): 77 s on 16 vCPUs (AMD EPYC).", "Our DFT code, r²SCAN single point with band energies (8 atoms, 135 k-points, bands at 4 k-points): 17 s on 4 vCPUs (AMD EPYC).", "Our DFT code, r²SCAN DFPT permittivity and Born charges with their ground state (8 atoms, 48 k-points): 1.9 min on 16 vCPUs (AMD EPYC).", "Our DFT code, r²SCAN DFPT Γ-point phonons with their ground state (8 atoms, 48 k-points): 12 min on 16 vCPUs (AMD EPYC).", "pydefect, finite-size charge corrections, 5 runs: 1 to 2 s each on 4 vCPUs (AMD EPYC), summing to 9 s.", "Its runs, timed or not, include those on the perfect crystal, and any on an element, but not those behind its hull of competing phases."]}}